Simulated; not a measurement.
{"formula": "Cs3U2SCl10", "space_group": "I4/mmm", "property": "orbital make-up of the electronic states", "method": {"name": "r²SCAN+U (U = 1 eV on uranium), with Löwdin's projections of the states", "program": "dft", "known_error": "We haven't tested it with a U on an f shell, and without a U another choice of orbitals often changes a share by 10 to 60% of itself, and typically moves a centre by 0.1 eV, or by 0.3 for an early metal's d and 0.7 for a metal's p."}, "notes": ["The DFT code projects the states on free atoms' orbitals, made orthogonal by Löwdin's method, and our own script averages over energy, so counts and shares are approximate.", "A shell's centre is the mean energy of the middle 80% of its filled states, over all its element's atoms, and its marks are the means around their 10% and 90% points. Its count includes its share of the bonds, so a formally empty shell has one too.", "Energies are from the valence-band top, and states are counted down to −12 eV, or −17 for Cs 5p, U 6d, S 3p and Cl 3p. A shell may have gaps between its marks, so its centre is a mean and needn't be a level. Weight in a distant band can pull a mark far out, and the centre too.", "The U lowers the filled states of the shell that it acts on and raises the empty ones, so these figures depend on its size.", "In reality the 5f states of U are much changed by spin–orbit coupling and by correlation, which are left out, so their figures are only a rough guide.", "The shares of the highest filled and the lowest empty state are means over any states that are degenerate with them. Those within 0.3 eV can differ, since a flatter band nearby can outweigh that state.", "The rest of the states lies in shells that aren't named, such as most elements' outer s, or in no orbital, as between the atoms. Most metals' empty p shells aren't projected on, so their neighbours' counts and shares take in part of that weight.", "The empty d shell of Cs isn't projected on, so the other atoms' shares take in part of that weight.", "The d shell of U is wide enough to take in part of the neighbours' states, so its weight in the filled states can be too high.", "These states are calculated without spin–orbit coupling, which would split Cs 5p.", "The remaining notes are on the crystal's structure and ground state.", "The ground state's moments on uranium are the spins alone, without the orbital moments that spin–orbit coupling brings. The real moments on uranium, and their order, may be quite different, or they may vanish.", "In our tests on UO₂, CeO₂ and CeF₃, the gap in r²SCAN+U was about 1 to 3 eV too narrow (against the measured gaps in Chen and Kaltsoyannis, J. Phys. Chem. C 126, 11426, 2022; Lukens et al., Chemical Science, 2023; and Itoh et al., Journal of Luminescence, 2009).", "r²SCAN+U can choose the wrong magnetic order, or give one to a crystal that really has none."], "caution": "The crystal's structure or ground state is in some doubt; see the notes after the results.", "values": {"filled_shells": {"Cs 5p": {"electrons_per_atom": 6.0, "centre_eV": -7.76, "lower_mark_eV": -8.0, "upper_mark_eV": -7.6}, "U 6d": {"electrons_per_atom": 2.4, "centre_eV": null, "lower_mark_eV": null, "upper_mark_eV": -2.7}, "U 5f": {"electrons_per_atom": 2.7, "centre_eV": -1.69, "lower_mark_eV": -2.9, "upper_mark_eV": -0.2}, "S 3p": {"electrons_per_atom": 4.4, "centre_eV": -1.64, "lower_mark_eV": -3.4, "upper_mark_eV": -1.2}, "Cl 3p": {"electrons_per_atom": 5.4, "centre_eV": -2.98, "lower_mark_eV": -4.0, "upper_mark_eV": -2.2}}, "shares_within_0.3_eV_of_the_valence_band_top_percent": {"U 5f": 81, "Cl 3p": 15, "the rest": 4}, "shares_within_0.3_eV_of_the_conduction_band_bottom_percent": {"U 5f": 67, "Cl 3p": 16, "S 3p": 11, "U 6d": 1, "the rest": 4}, "shares_of_the_highest_filled_state_percent": {"U 5f": 79, "Cl 3p": 16, "the rest": 5}, "shares_of_the_lowest_empty_state_percent": {"U 5f": 57, "S 3p": 19, "Cl 3p": 17, "U 6d": 2, "the rest": 5}, "other_spins_edge_below_the_valence_band_top_eV": 1.24, "other_spins_edge_above_the_conduction_band_bottom_eV": 1.0, "top_and_bottom_have_opposite_spins": false}, "structure": {"cell": {"a": 7.453, "c": 21.241}, "sites": [["Cs", "2a", 0, 0, 0], ["Cs", "4d", 0, 0.5, 0.25], ["U", "4e", 0, 0, 0.3798], ["S", "2b", 0, 0, 0.5], ["Cl", "4e", 0, 0, 0.2561], ["Cl", "16m", 0.2462, 0.2462, 0.3741]], "relaxed_in": "r²SCAN+U (U = 1 eV on uranium)", "starting_structure": "a calculated one, made by putting other elements into a structure from the Materials Project or the Crystallography Open Database and relaxing it with the learned potential PET-OMat"}, "ground_state": {"method": "r²SCAN+U", "program": "dft", "energy_above_hull_meV_per_atom": 60, "magnetic_order": "ferromagnetic", "kind_of_order_is_decided_in_this_method": false}, "notes_on_the_results": {"notes": ["Part of U 6d lies far down, among the s bands, which pull its lower mark down to −15.2 eV, and can pull its centre too, which comes out at −5.61 eV, so neither is given as a value.", "The highest energy at which Cs 5p holds most of the states is −7.57 eV, and the next band begins 3.15 eV above that.", "The remaining notes are on the crystal's structure and ground state.", "The magnetic order is undecided, since the lowest states are too close to rank with confidence.", "The electrons with a U may settle in several states, and this is the lowest that a search found in this cell."]}, "run_times": {"this_property": ["r²SCAN+U single point with density of states (16 atoms, 4×4×4 k-mesh, 8×8×8 k-mesh for the density of states, spin-polarised): 99 s on 16 vCPUs (Intel Xeon)."]}}